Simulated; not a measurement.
{"material": "amorphous SiO₂/largely crystalline HfO₂ with an oxide layer of 75% Be and 25% Th", "family": "dipole layers between amorphous silica and largely crystalline hafnia", "design": {"dopant": "Be", "codopant": "Th", "share": 25}, "added_cations_1e14_per_cm2": {"Be": 5.44, "Th": 1.81}, "method": "Learned potentials made this structure. NEP89 quenched the two films, and PET-MAD relaxed them, and then, with every mass set to 25 u, melted the middle of the stack at 5000 K, held it at 3200 K for 4.5 ps, cooled it to 1400 K in 9 ps and then to 100 K, and relaxed it. r²SCAN at 500 eV (PAW, Γ point, dipole correction) then relaxed it for up to 12 steps, towards 0.12 eV/Å. Atoms tagged 0 stayed where the potentials put them, and those tagged 2 moved as one body. The undoped stacks' and crystalline oxides' values were calculated beforehand in the DFT code, with the same PAW files. A threshold shift is the vacuum step of a blank, which is the same stack with a layer of HfO₂, less this stack's.", "check_against_measurements": "This method missed its check: for six elements, differences between mean shifts were 0.32 V off, where 0.25 was allowed and predicting no change gives 0.44. That supports a large change's direction, and not its size. The other quantities are unchecked. No measured shift was compared for Be. No measured shift was compared for Th.", "limits": "There is no silicon channel, gate metal or fixed charge, and the layer was put at the interface by hand. The potentials have no explicit long-range electrostatics. PET-MAD's energies favour large dipoles more than r²SCAN's do, so it probably exaggerates differences between layers. The slab's free faces can set its gap. The melt's height is fixed by an assumed volume for each oxide, which the added thickness mostly repeats.", "note": "This is one small glass. Its step scatters from glass to glass by 0.6 to 1.2 V, depending on the layer, so only the mean of many is a prediction. A state's shares are as the DFT code divides it among the atoms, and another division would give other shares.", "zero_of_the_shifts": "The blank only adds HfO₂ to HfO₂, which should shift nothing, yet its vacuum step lies 0.26 ± 0.05 V from that of the stack with no layer, for an unknown cause. So the zero of these shifts is unsure by about that much, and those from the blank were mostly more negative than the measured ones. This layer's mean shift is negative from the blank and positive from the stack with no layer, so the calculation doesn't show which way it moves a threshold.", "threshold_shift_of_all_cells_V": {"mean": -0.109, "standard_error": 0.065, "cells": 127, "mean_from_the_stack_with_no_layer": 0.157}, "r2SCAN": {"vacuum_step_hafnia_less_silica_eV": -1.475, "slab_gap_eV": 3.988, "highest_filled_state_shares": {"O": 0.94, "Si": 0.0, "Hf": 0.05, "Be": 0.01, "Th": 0.0}, "lowest_empty_state_shares": {"O": 0.4, "Si": 0.0, "Hf": 0.59, "Be": 0.0, "Th": 0.01}, "threshold_shift_V": -0.22, "largest_force_left_eV_per_angstrom": 0.111, "dopants": {"Be": {"effective_coordination_number": 3.14, "oxygen_bond_angstrom": 1.564, "share_of_its_oxygens_on_Si": 0.5, "share_of_its_oxygens_on_Hf": 0.61}, "Th": {"effective_coordination_number": 5.55, "oxygen_bond_angstrom": 2.307, "share_of_its_oxygens_on_Si": 0.69, "share_of_its_oxygens_on_Hf": 0.46}}, "Si_O_Si_bridges": 40, "oxygens_on_one_Si": 17, "O_O_bonds": 0}, "structure_from_the_learned_potentials": {"cell_angstrom": [10.5, 10.5, 28.0], "elements": "O O O O O Si Si O O O O O O O Si O O Si O O O Si Si Si Si O O Si O O O Si O Si O O O O O O O Si O O O Si O Si O O Si Si O O Si O Si O O Si Si O O O Si O Si O O Si O Si O O O O Hf Hf O Hf Hf O O O O O O O O Hf O O Hf Hf O Hf O Hf Hf O O O Hf O Hf Hf O Hf O Hf O O O O Hf O Hf Hf O Hf O Hf O Hf O O O O O O O O O O O O O O O Hf Hf Hf O O Be O O O Th Be O Be O Be Th O Be O O Be O O", "tags": "000100001100000111100001011101001111100100100110101111101101001110011110211212212211111222212122211111211222112122121222111211122212112221212112111111111111111111", "positions_angstrom": [[8.595, 2.858, 5.19], [7.49, 2.323, 7.5], [4.572, 2.184, 7.785], [4.018, 3.886, 12.225], [8.938, 7.068, 8.442], [7.246, 3.088, 6.091], [4.482, 1.883, 6.195], [7.182, 4.684, 6.374], [8.134, 3.462, 11.94], [3.254, 2.277, 10.175], [0.291, 10.341, 7.855], [3.583, 8.041, 5.738], [9.866, 8.601, 6.148], [5.073, 6.066, 6.302], [10.054, 2.414, 5.792], [1.787, 5.094, 12.043], [4.61, 0.243, 9.522], [4.658, 1.875, 9.379], [2.237, 1.198, 15.215], [5.875, 2.416, 5.511], [7.478, 7.368, 6.34], [3.532, 6.531, 6.342], [8.811, 2.454, 8.422], [5.575, 8.132, 11.285], [6.568, 6.095, 6.877], [8.984, 3.717, 9.425], [2.237, 9.816, 10.403], [3.145, 10.322, 15.426], [2.935, 6.519, 7.863], [3.184, 4.715, 9.98], [10.207, 0.818, 5.454], [3.209, 9.513, 6.326], [1.394, 3.636, 14.395], [0.853, 9.25, 11.136], [0.656, 10.209, 12.41], [10.451, 9.902, 18.086], [8.964, 1.128, 9.34], [2.65, 5.409, 5.529], [6.499, 6.269, 8.498], [6.47, 1.061, 13.587], [4.184, 0.282, 5.95], [2.167, 3.931, 6.07], [1.03, 5.911, 9.532], [8.343, 9.506, 7.967], [10.048, 2.59, 7.402], [7.614, 6.821, 9.497], [4.168, 1.046, 12.321], [9.527, 10.202, 8.864], [7.676, 5.644, 10.575], [0.786, 3.398, 5.366], [2.772, 3.748, 11.266], [5.082, 6.432, 13.896], [10.067, 9.377, 10.142], [4.336, 8.28, 10.224], [0.8, 6.086, 11.121], [2.064, 4.099, 7.704], [3.576, 9.511, 9.477], [6.085, 7.23, 14.898], [1.741, 9.798, 5.73], [8.718, 4.448, 10.847], [8.673, 8.107, 7.172], [3.147, 9.31, 7.928], [0.955, 7.651, 11.508], [5.233, 6.931, 12.328], [9.738, 6.525, 15.057], [3.262, 2.797, 5.665], [2.335, 5.307, 8.775], [5.776, 9.423, 12.245], [5.719, 4.941, 13.948], [5.188, 0.117, 13.149], [1.8, 2.473, 11.931], [0.245, 10.005, 6.264], [4.047, 2.69, 22.743], [8.757, 7.756, 14.613], [3.574, 6.509, 14.532], [1.606, 2.689, 22.804], [3.694, 1.006, 18.704], [2.755, 4.439, 22.378], [9.255, 7.938, 20.789], [9.144, 9.042, 16.576], [0.167, 6.188, 21.279], [9.296, 9.694, 22.74], [5.386, 6.529, 19.101], [4.401, 2.988, 14.952], [3.876, 0.044, 16.878], [2.188, 5.091, 16.723], [2.683, 2.648, 17.879], [9.295, 2.693, 22.742], [6.854, 2.691, 22.797], [2.754, 0.939, 22.377], [6.535, 0.941, 20.978], [7.562, 4.959, 17.905], [8.001, 4.44, 22.371], [2.764, 3.231, 15.845], [1.606, 9.687, 22.802], [0.168, 2.69, 21.273], [9.258, 0.947, 20.786], [6.062, 9.658, 17.198], [9.157, 1.155, 18.627], [9.014, 5.144, 15.292], [9.926, 5.341, 11.485], [7.214, 9.636, 15.396], [2.754, 7.938, 22.379], [2.172, 9.067, 15.184], [1.991, 4.654, 18.714], [5.416, 6.191, 21.269], [6.531, 4.441, 20.98], [8.002, 7.94, 22.371], [5.306, 4.571, 16.765], [6.132, 6.376, 17.319], [4.007, 0.941, 20.792], [2.029, 8.036, 17.56], [6.855, 6.191, 22.795], [4.048, 9.693, 22.749], [9.163, 4.21, 18.744], [4.006, 7.945, 20.792], [3.676, 7.988, 18.776], [8.004, 0.941, 22.369], [1.283, 0.94, 20.988], [0.17, 9.688, 21.273], [2.82, 6.232, 19.22], [6.537, 3.037, 17.639], [9.567, 0.148, 15.37], [5.417, 2.69, 21.27], [2.482, 9.87, 19.112], [6.237, 1.204, 16.741], [0.085, 2.713, 19.114], [1.281, 4.441, 20.992], [1.608, 6.188, 22.81], [4.05, 6.191, 22.746], [7.487, 7.904, 17.197], [6.855, 9.692, 22.797], [4.777, 7.985, 17.058], [5.167, 9.8, 19.062], [9.252, 4.447, 20.787], [4.004, 4.445, 20.789], [9.296, 6.19, 22.751], [5.166, 2.438, 19.022], [1.283, 7.935, 20.99], [2.057, 7.127, 15.746], [5.416, 9.692, 21.274], [7.752, 1.22, 15.289], [10.416, 7.343, 16.334], [6.532, 7.942, 20.98], [5.562, 4.013, 15.255], [7.013, 3.258, 15.37], [6.953, 8.018, 10.393], [7.836, 2.643, 19.27], [0.458, 1.503, 13.72], [7.27, 8.156, 14.81], [8.729, 2.382, 17.048], [1.318, 4.951, 13.594], [9.085, 2.51, 14.281], [1.381, 9.312, 18.183], [5.98, 3.114, 12.422], [0.176, 5.519, 18.908], [8.454, 3.782, 14.991], [4.426, 10.076, 14.459], [7.953, 10.234, 17.924], [2.944, 1.433, 11.463], [5.847, 2.525, 10.221], [0.696, 6.262, 14.268]]}, "structure_after_r2SCAN": {"cell_angstrom": [10.5, 10.5, 28.0], "elements": "O O O O O Si Si O O O O O O O Si O O Si O O O Si Si Si Si O O Si O O O Si O Si O O O O O O O Si O O O Si O Si O O Si Si O O Si O Si O O Si Si O O O Si O Si O O Si O Si O O O O Hf Hf O Hf Hf O O O O O O O O Hf O O Hf Hf O Hf O Hf Hf O O O Hf O Hf Hf O Hf O Hf O O O O Hf O Hf Hf O Hf O Hf O Hf O O O O O O O O O O O O O O O Hf Hf Hf O O Be O O O Th Be O Be O Be Th O Be O O Be O O", "tags": "000100001100000111100001011101001111100100100110101111101101001110011110211212212211111222212122211111211222112122121222111211122212112221212112111111111111111111", "positions_angstrom": [[8.595, 2.858, 5.19], [7.49, 2.323, 7.5], [4.572, 2.184, 7.785], [4.141, 3.955, 12.198], [8.938, 7.068, 8.442], [7.246, 3.088, 6.091], [4.482, 1.883, 6.195], [7.182, 4.684, 6.374], [8.232, 3.489, 11.978], [3.424, 2.291, 10.179], [0.291, 10.341, 7.855], [3.583, 8.041, 5.738], [9.866, 8.601, 6.148], [5.073, 6.066, 6.302], [10.054, 2.414, 5.792], [1.865, 5.016, 11.979], [4.68, 0.219, 9.501], [4.787, 1.846, 9.349], [2.742, 1.142, 15.246], [5.875, 2.416, 5.511], [7.478, 7.368, 6.34], [3.532, 6.531, 6.342], [8.811, 2.454, 8.422], [5.705, 8.137, 11.184], [6.568, 6.095, 6.877], [9.013, 3.713, 9.431], [2.31, 9.762, 10.377], [3.589, 10.231, 15.422], [2.935, 6.519, 7.863], [3.249, 4.72, 9.93], [10.207, 0.818, 5.454], [3.209, 9.513, 6.326], [1.849, 3.57, 14.39], [0.924, 9.215, 11.101], [0.785, 10.139, 12.401], [11.036, 9.841, 17.938], [8.967, 1.127, 9.34], [2.65, 5.409, 5.529], [6.499, 6.269, 8.498], [6.751, 1.014, 13.479], [4.184, 0.282, 5.95], [2.167, 3.931, 6.07], [1.03, 5.871, 9.531], [8.343, 9.506, 7.967], [10.048, 2.59, 7.402], [7.653, 6.788, 9.469], [4.348, 1.035, 12.349], [9.527, 10.202, 8.864], [7.722, 5.63, 10.564], [0.786, 3.398, 5.366], [2.91, 3.739, 11.22], [5.5, 6.447, 13.802], [10.118, 9.377, 10.132], [4.435, 8.254, 10.162], [0.86, 6.052, 11.126], [2.064, 4.099, 7.704], [3.641, 9.486, 9.455], [6.584, 7.272, 14.666], [1.741, 9.798, 5.73], [8.781, 4.456, 10.856], [8.673, 8.107, 7.172], [3.147, 9.31, 7.928], [1.037, 7.617, 11.483], [5.446, 6.929, 12.232], [10.185, 6.484, 14.941], [3.262, 2.797, 5.665], [2.335, 5.307, 8.775], [5.957, 9.458, 12.067], [6.115, 4.944, 13.863], [5.452, 0.092, 13.068], [1.984, 2.431, 11.914], [0.245, 10.005, 6.264], [4.692, 2.583, 22.62], [9.285, 7.77, 14.491], [4.033, 6.515, 14.517], [2.251, 2.582, 22.681], [4.293, 0.916, 18.611], [3.4, 4.332, 22.255], [9.9, 7.831, 20.666], [9.678, 8.991, 16.471], [0.812, 6.081, 21.156], [9.941, 9.587, 22.616], [6.025, 6.422, 19.008], [4.898, 2.956, 14.805], [4.441, -0.07, 16.805], [2.71, 5.013, 16.642], [3.3, 2.578, 17.796], [9.94, 2.586, 22.619], [7.499, 2.584, 22.674], [3.399, 0.832, 22.254], [7.18, 0.834, 20.855], [8.166, 4.882, 17.775], [8.646, 4.333, 22.248], [3.282, 3.169, 15.755], [2.25, 9.58, 22.679], [0.813, 2.583, 21.15], [9.903, 0.84, 20.663], [6.621, 9.56, 17.089], [9.744, 1.077, 18.49], [9.403, 5.117, 15.043], [9.973, 5.358, 11.506], [7.698, 9.606, 15.253], [3.399, 7.83, 22.256], [2.547, 9.024, 15.241], [2.599, 4.543, 18.629], [6.061, 6.084, 21.146], [7.176, 4.334, 20.857], [8.647, 7.833, 22.248], [5.84, 4.495, 16.686], [6.716, 6.28, 17.234], [4.652, 0.834, 20.669], [2.538, 7.888, 17.535], [7.5, 6.084, 22.672], [4.693, 9.586, 22.626], [9.771, 4.116, 18.618], [4.651, 7.838, 20.669], [4.242, 7.89, 18.676], [8.649, 0.834, 22.246], [1.928, 0.833, 20.865], [0.815, 9.581, 21.15], [3.462, 6.104, 19.124], [7.129, 2.966, 17.539], [10.026, 0.133, 15.296], [6.062, 2.583, 21.147], [3.053, 9.779, 19.004], [6.786, 1.136, 16.643], [0.697, 2.618, 18.981], [1.926, 4.334, 20.869], [2.252, 6.081, 22.687], [4.695, 6.084, 22.623], [8.019, 7.848, 17.054], [7.5, 9.584, 22.674], [5.341, 7.871, 16.975], [5.757, 9.702, 18.954], [9.897, 4.34, 20.664], [4.648, 4.338, 20.666], [9.941, 6.083, 22.628], [5.783, 2.332, 18.923], [1.928, 7.828, 20.867], [2.498, 7.017, 15.713], [6.061, 9.585, 21.151], [8.168, 1.17, 15.104], [10.845, 7.213, 16.282], [7.177, 7.835, 20.857], [6.05, 3.987, 15.17], [7.478, 3.206, 15.241], [7.074, 8.044, 10.304], [8.442, 2.571, 19.175], [0.896, 1.388, 13.76], [7.787, 8.157, 14.636], [9.275, 2.328, 16.945], [1.669, 4.857, 13.562], [9.507, 2.445, 14.105], [1.945, 9.217, 18.083], [6.088, 3.087, 12.384], [0.786, 5.425, 18.83], [8.86, 3.749, 14.716], [4.787, 9.949, 14.373], [8.514, 10.155, 17.821], [3.158, 1.448, 11.461], [6.009, 2.475, 10.15], [1.154, 6.201, 14.208]]}, "run_times": ["melt and quench of 2 cells with the learned potential PET-MAD, 64 runs (162 atoms): 2,350 to 7,315 s each on 4 vCPUs (AMD EPYC, Intel Xeon).", "r²SCAN relaxation, 128 runs (162 atoms): 141 to 1,270 s each on 16 vCPUs (AMD EPYC, Intel Xeon).", "HSE06 single point, 4 runs (162 atoms): 645 to 1,052 s each on 16 vCPUs (AMD EPYC, Intel Xeon)."]}